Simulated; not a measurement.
{"formula": "SrRhF5", "space_group": "P2_1/c", "property": "band gap", "method": {"name": "HSE06, without phonons or spin–orbit coupling, but for the values that name the coupling", "program": "dft", "known_error": "In our tests on 13 compounds of Ru, Rh or Os without moments, to which it gave under 2.3 eV, HSE06's gap was always wider than the measured one, by 0.35 eV on average."}, "notes": ["If this gap lies between the filled and the empty d levels of Rh, excitations within that shell can absorb light far below it."], "values": {"band_gap_eV": 3.81, "gap_type": "direct", "valence_top_at": "Γ", "conduction_bottom_at": "Γ", "least_direct_gap_eV": 3.81, "band_gap_with_spin_orbit_eV": 3.75}, "structure": {"cell": {"a": 7.119, "b": 7.275, "c": 14.699, "beta": 95.84}, "sites": [["Sr", "4e", -0.0011, 0.1593, 0.1378], ["Sr", "4e", 0.3214, 0.164, 0.414], ["Rh", "4e", 0.1838, 0.6857, 0.1294], ["Rh", "4e", 0.4953, 0.6117, 0.336], ["F", "4e", 0.0158, 0.5017, 0.8919], ["F", "4e", 0.0212, 0.6812, 0.7089], ["F", "4e", 0.0411, 0.6705, 0.5331], ["F", "4e", 0.3035, 0.1735, 0.2429], ["F", "4e", 0.3063, 0.5193, 0.4139], ["F", "4e", 0.3001, 0.5359, 0.2344], ["F", "4e", 0.3097, 0.1839, 0.0664], ["F", "4e", 0.3434, 0.5678, 0.0429], ["F", "4e", 0.362, 0.6542, 0.8409], ["F", "4e", 0.4061, 0.6482, 0.6529]], "relaxed_in": "r²SCAN", "starting_structure": "a guess, made by putting other elements into another crystal's structure, and relaxing or resizing it with learned potentials"}, "ground_state": {"method": "r²SCAN", "program": "dft", "energy_above_hull_meV_per_atom": 1, "band_gap_eV": 1.95, "magnetic_order": "none"}, "notes_on_the_results": {"notes": ["The gap with spin–orbit coupling is HSE06's, less the 0.06 eV that the coupling takes from the gap in r²SCAN on this structure."]}, "run_times": {"this_property": ["HSE06 single point with band energies (56 atoms, 18 k-points, bands at 6 k-points): 61 s on 32 vCPUs (AMD EPYC).", "r²SCAN+SOC single point with band energies (56 atoms, 18 k-points, with a search for the band edges over many further k-points): 50 s on 16 vCPUs (AMD EPYC).", "Together these used 46 vCPU-minutes.", "Of these, the runs added for a study of the band edges with spin–orbit coupling (methods run: r²SCAN+SOC) used 13 vCPU-minutes.", "A calculation may also rest on runs that weren't added for it."]}}